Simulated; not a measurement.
{"series": "water at one passivated site (at H126, a dangling bond on Si, backed by three Si) in a stack of HfSiO₄ on Si(001), by the passivant", "what_changes": "the passivant", "about": "These values are gathered from the members' own records, and the series may have further members that aren't given here. A pair of members is compared in the methods that have both. The methods disagree on it if two put it in opposite orders, each by more than any stated margin, and it's otherwise too close to tell if one is within that margin. Signs are counted likewise. A percentage is null where the mean size is within the margin. Agreement between methods doesn't show that they're right.", "quantities": [{"quantity": "the barrier from the start, in eV", "methods_and_checks": [{"for": ["Cl", "F"], "about": "Plane-wave PAW DFT, with waves that fade out about a cutoff of 510 eV and end at 561, the one k-point (¼, ¼, ¼) and 0.01 eV of Gaussian smearing. A learned potential proposed each route, and r²SCAN and HSE06 each relaxed its ends and its elastic band, unless a member's note says otherwise. The other hybrids are single points on HSE06's path, and the other functionals on r²SCAN's. Each member has its own lowest route, so the partner atoms can differ, as well as what the series changes. A route has a start and an end. Each is this route's own local minimum, with the reactants or the products side by side, and their lowest form can lie well under it. A site alone was relaxed once from the clean stack's structure, with no search for lower forms. Against 10 measured activation energies of H₂'s reaction with dangling bonds and of the H's loss, with zero-point terms, HSE06 was 0.35 eV off on average (16% of their size). That missed our marks, but beat predicting no change between like cases. The others' mean misses were: HISS 0.36 eV (17%), r²SCAN 0.39 eV (18%). At the Si and Ge of a channel, its barriers counted from H₂ in the gas were on average 0.33 eV too low (21%), and its energies to free an H atom 0.48 eV too high (18%). Some of the measured barriers count from H₂ dissolved in the oxide, which could move that first error by 0.1 eV (6%) either way. Those are all in Si, SiGe, SiC or SiO₂, and no other material's, passivant's or step's energy was checked."}, {"for": ["H"], "about": "Plane-wave PAW DFT, with waves that fade out about a cutoff of 510 eV and end at 561, the one k-point (¼, ¼, ¼) and 0.01 eV of Gaussian smearing. A learned potential proposed each route, and r²SCAN and HSE06 each relaxed its ends and its elastic band, unless a member's note says otherwise. The other hybrids are single points on HSE06's path, and the other functionals on r²SCAN's. Each member has its own lowest route, so the partner atoms can differ, as well as what the series changes. A route has a start and an end. Each is this route's own local minimum, with the reactants or the products side by side, and their lowest form can lie well under it. Against 10 measured activation energies of H₂'s reaction with dangling bonds and of the H's loss, with zero-point terms, HSE06 was 0.35 eV off on average (16% of their size). That missed our marks, but beat predicting no change between like cases. The others' mean misses were: HISS 0.36 eV (17%), r²SCAN 0.39 eV (18%). At the Si and Ge of a channel, its barriers counted from H₂ in the gas were on average 0.33 eV too low (21%), and its energies to free an H atom 0.48 eV too high (18%). Some of the measured barriers count from H₂ dissolved in the oxide, which could move that first error by 0.1 eV (6%) either way. Those are all in Si, SiGe, SiC or SiO₂, and no other material's, passivant's or step's energy was checked."}], "members": [{"member": "Cl", "note": "In HSE06 the path from the end has to climb at least 0.52 eV out of a well past the top, which is more than its barrier. So no rate is given that way. In HSE06 the path passes a well of at least 0.52 eV, so it is more than one step, and only one of its tops was climbed. In r²SCAN the path from the end has to climb at least 0.51 eV out of a well past the top, which is more than its barrier. So no rate is given that way. In r²SCAN the path passes a well of at least 0.51 eV, so it is more than one step, and only one of its tops was climbed. The two paths differ in whether Hf145–O210 changes, so some of the functionals' spread may come from that.", "HSE06": 1.4, "HISS": 1.45, "r²SCAN": 1.47, "r²SCAN+rVV10": 1.49, "RPBE": 1.29}, {"member": "F", "note": "In HSE06 and r²SCAN the program warned that an end may lie above its minimum, which would make the barrier from it too low.", "HSE06": 0.57, "HISS": 0.63, "r²SCAN": 0.58, "r²SCAN+rVV10": 0.58, "RPBE": 0.45}, {"member": "H", "note": "In HSE06 the program warned that an end may lie above its minimum, which would make the barrier from it too low.", "HSE06": 1.29, "HISS": 1.44, "r²SCAN": 1.29, "r²SCAN+rVV10": 1.31, "RPBE": 1.16}], "agreement": {"margin": 0.05, "all methods": {"on_each_member's_sign": {"agree": 3, "disagree": 0}, "on_each_pair's_order": {"agree": 2, "disagree": 0, "too_close_to_tell": 1}}, "HISS against HSE06": {"on_each_member's_sign": {"agree": 3, "disagree": 0}, "on_each_pair's_order": {"agree": 2, "disagree": 0, "too_close_to_tell": 1}, "mean_difference": 0.0867, "mean_absolute_difference_as_percent_of_the_mean_size": 8.0, "mean_absolute_difference_in_changes_between_members_as_percent_of_their_mean_size": 12.0}, "r²SCAN against HSE06": {"on_each_member's_sign": {"agree": 3, "disagree": 0}, "on_each_pair's_order": {"agree": 3, "disagree": 0}, "mean_difference": 0.0267, "mean_absolute_difference_as_percent_of_the_mean_size": 2.5, "mean_absolute_difference_in_changes_between_members_as_percent_of_their_mean_size": 8.4}, "r²SCAN+rVV10 against HSE06": {"on_each_member's_sign": {"agree": 3, "disagree": 0}, "on_each_pair's_order": {"agree": 3, "disagree": 0}, "mean_difference": 0.04, "mean_absolute_difference_as_percent_of_the_mean_size": 3.7, "mean_absolute_difference_in_changes_between_members_as_percent_of_their_mean_size": 9.6}, "RPBE against HSE06": {"on_each_member's_sign": {"agree": 3, "disagree": 0}, "on_each_pair's_order": {"agree": 3, "disagree": 0}, "mean_difference": -0.12, "mean_absolute_difference_as_percent_of_the_mean_size": 11.0, "mean_absolute_difference_in_changes_between_members_as_percent_of_their_mean_size": 2.4}}}, {"quantity": "the reverse barrier, in eV", "methods_and_checks": [{"for": ["Cl", "F"], "about": "Plane-wave PAW DFT, with waves that fade out about a cutoff of 510 eV and end at 561, the one k-point (¼, ¼, ¼) and 0.01 eV of Gaussian smearing. A learned potential proposed each route, and r²SCAN and HSE06 each relaxed its ends and its elastic band, unless a member's note says otherwise. The other hybrids are single points on HSE06's path, and the other functionals on r²SCAN's. Each member has its own lowest route, so the partner atoms can differ, as well as what the series changes. A route has a start and an end. Each is this route's own local minimum, with the reactants or the products side by side, and their lowest form can lie well under it. A site alone was relaxed once from the clean stack's structure, with no search for lower forms. Against 10 measured activation energies of H₂'s reaction with dangling bonds and of the H's loss, with zero-point terms, HSE06 was 0.35 eV off on average (16% of their size). That missed our marks, but beat predicting no change between like cases. The others' mean misses were: HISS 0.36 eV (17%), r²SCAN 0.39 eV (18%). At the Si and Ge of a channel, its barriers counted from H₂ in the gas were on average 0.33 eV too low (21%), and its energies to free an H atom 0.48 eV too high (18%). Some of the measured barriers count from H₂ dissolved in the oxide, which could move that first error by 0.1 eV (6%) either way. Those are all in Si, SiGe, SiC or SiO₂, and no other material's, passivant's or step's energy was checked."}, {"for": ["H"], "about": "Plane-wave PAW DFT, with waves that fade out about a cutoff of 510 eV and end at 561, the one k-point (¼, ¼, ¼) and 0.01 eV of Gaussian smearing. A learned potential proposed each route, and r²SCAN and HSE06 each relaxed its ends and its elastic band, unless a member's note says otherwise. The other hybrids are single points on HSE06's path, and the other functionals on r²SCAN's. Each member has its own lowest route, so the partner atoms can differ, as well as what the series changes. A route has a start and an end. Each is this route's own local minimum, with the reactants or the products side by side, and their lowest form can lie well under it. Against 10 measured activation energies of H₂'s reaction with dangling bonds and of the H's loss, with zero-point terms, HSE06 was 0.35 eV off on average (16% of their size). That missed our marks, but beat predicting no change between like cases. The others' mean misses were: HISS 0.36 eV (17%), r²SCAN 0.39 eV (18%). At the Si and Ge of a channel, its barriers counted from H₂ in the gas were on average 0.33 eV too low (21%), and its energies to free an H atom 0.48 eV too high (18%). Some of the measured barriers count from H₂ dissolved in the oxide, which could move that first error by 0.1 eV (6%) either way. Those are all in Si, SiGe, SiC or SiO₂, and no other material's, passivant's or step's energy was checked."}], "members": [{"member": "Cl", "note": "In HSE06 the path from the end has to climb at least 0.52 eV out of a well past the top, which is more than its barrier. So no rate is given that way. In HSE06 the path passes a well of at least 0.52 eV, so it is more than one step, and only one of its tops was climbed. In r²SCAN the path from the end has to climb at least 0.51 eV out of a well past the top, which is more than its barrier. So no rate is given that way. In r²SCAN the path passes a well of at least 0.51 eV, so it is more than one step, and only one of its tops was climbed. The two paths differ in whether Hf145–O210 changes, so some of the functionals' spread may come from that.", "HSE06": 0.08, "HISS": 0.07, "r²SCAN": 0.09, "r²SCAN+rVV10": 0.09, "RPBE": 0.1}, {"member": "F", "note": "In HSE06 and r²SCAN the program warned that an end may lie above its minimum, which would make the barrier from it too low.", "HSE06": 0.64, "HISS": 0.67, "r²SCAN": 0.61, "r²SCAN+rVV10": 0.6, "RPBE": 0.56}, {"member": "H", "note": "In HSE06 the program warned that an end may lie above its minimum, which would make the barrier from it too low.", "HSE06": 1.7, "HISS": 1.86, "r²SCAN": 1.74, "r²SCAN+rVV10": 1.72, "RPBE": 1.68}], "agreement": {"margin": 0.05, "all methods": {"on_each_member's_sign": {"agree": 3, "disagree": 0}, "on_each_pair's_order": {"agree": 3, "disagree": 0}}, "HISS against HSE06": {"on_each_member's_sign": {"agree": 3, "disagree": 0}, "on_each_pair's_order": {"agree": 3, "disagree": 0}, "mean_difference": 0.06, "mean_absolute_difference_as_percent_of_the_mean_size": 8.3, "mean_absolute_difference_in_changes_between_members_as_percent_of_their_mean_size": 10.5}, "r²SCAN against HSE06": {"on_each_member's_sign": {"agree": 3, "disagree": 0}, "on_each_pair's_order": {"agree": 3, "disagree": 0}, "mean_difference": 0.00667, "mean_absolute_difference_as_percent_of_the_mean_size": 3.3, "mean_absolute_difference_in_changes_between_members_as_percent_of_their_mean_size": 4.3}, "r²SCAN+rVV10 against HSE06": {"on_each_member's_sign": {"agree": 3, "disagree": 0}, "on_each_pair's_order": {"agree": 3, "disagree": 0}, "mean_difference": -0.00333, "mean_absolute_difference_as_percent_of_the_mean_size": 2.9, "mean_absolute_difference_in_changes_between_members_as_percent_of_their_mean_size": 3.7}, "RPBE against HSE06": {"on_each_member's_sign": {"agree": 3, "disagree": 0}, "on_each_pair's_order": {"agree": 3, "disagree": 0}, "mean_difference": -0.0267, "mean_absolute_difference_as_percent_of_the_mean_size": 5.0, "mean_absolute_difference_in_changes_between_members_as_percent_of_their_mean_size": 6.2}}}, {"quantity": "the reaction energy, in eV", "methods_and_checks": [{"for": ["Cl", "F"], "about": "Plane-wave PAW DFT, with waves that fade out about a cutoff of 510 eV and end at 561, the one k-point (¼, ¼, ¼) and 0.01 eV of Gaussian smearing. A learned potential proposed each route, and r²SCAN and HSE06 each relaxed its ends and its elastic band, unless a member's note says otherwise. The other hybrids are single points on HSE06's path, and the other functionals on r²SCAN's. Each member has its own lowest route, so the partner atoms can differ, as well as what the series changes. A route has a start and an end. Each is this route's own local minimum, with the reactants or the products side by side, and their lowest form can lie well under it. A site alone was relaxed once from the clean stack's structure, with no search for lower forms. Against 10 measured activation energies of H₂'s reaction with dangling bonds and of the H's loss, with zero-point terms, HSE06 was 0.35 eV off on average (16% of their size). That missed our marks, but beat predicting no change between like cases. The others' mean misses were: HISS 0.36 eV (17%), r²SCAN 0.39 eV (18%). At the Si and Ge of a channel, its barriers counted from H₂ in the gas were on average 0.33 eV too low (21%), and its energies to free an H atom 0.48 eV too high (18%). Some of the measured barriers count from H₂ dissolved in the oxide, which could move that first error by 0.1 eV (6%) either way. Those are all in Si, SiGe, SiC or SiO₂, and no other material's, passivant's or step's energy was checked."}, {"for": ["H"], "about": "Plane-wave PAW DFT, with waves that fade out about a cutoff of 510 eV and end at 561, the one k-point (¼, ¼, ¼) and 0.01 eV of Gaussian smearing. A learned potential proposed each route, and r²SCAN and HSE06 each relaxed its ends and its elastic band, unless a member's note says otherwise. The other hybrids are single points on HSE06's path, and the other functionals on r²SCAN's. Each member has its own lowest route, so the partner atoms can differ, as well as what the series changes. A route has a start and an end. Each is this route's own local minimum, with the reactants or the products side by side, and their lowest form can lie well under it. Against 10 measured activation energies of H₂'s reaction with dangling bonds and of the H's loss, with zero-point terms, HSE06 was 0.35 eV off on average (16% of their size). That missed our marks, but beat predicting no change between like cases. The others' mean misses were: HISS 0.36 eV (17%), r²SCAN 0.39 eV (18%). At the Si and Ge of a channel, its barriers counted from H₂ in the gas were on average 0.33 eV too low (21%), and its energies to free an H atom 0.48 eV too high (18%). Some of the measured barriers count from H₂ dissolved in the oxide, which could move that first error by 0.1 eV (6%) either way. Those are all in Si, SiGe, SiC or SiO₂, and no other material's, passivant's or step's energy was checked."}], "members": [{"member": "Cl", "note": "In HSE06 the path from the end has to climb at least 0.52 eV out of a well past the top, which is more than its barrier. So no rate is given that way. In HSE06 the path passes a well of at least 0.52 eV, so it is more than one step, and only one of its tops was climbed. In r²SCAN the path from the end has to climb at least 0.51 eV out of a well past the top, which is more than its barrier. So no rate is given that way. In r²SCAN the path passes a well of at least 0.51 eV, so it is more than one step, and only one of its tops was climbed. The two paths differ in whether Hf145–O210 changes, so some of the functionals' spread may come from that.", "HSE06": 1.32, "HISS": 1.38, "r²SCAN": 1.37, "r²SCAN+rVV10": 1.4, "RPBE": 1.18}, {"member": "F", "note": "In HSE06 and r²SCAN the program warned that an end may lie above its minimum, which would make the barrier from it too low.", "HSE06": -0.07, "HISS": -0.04, "r²SCAN": -0.03, "r²SCAN+rVV10": -0.02, "RPBE": -0.11}, {"member": "H", "note": "In HSE06 the program warned that an end may lie above its minimum, which would make the barrier from it too low.", "HSE06": -0.42, "HISS": -0.42, "r²SCAN": -0.45, "r²SCAN+rVV10": -0.42, "RPBE": -0.52}], "agreement": {"margin": 0.05, "all methods": {"on_each_member's_sign": {"agree": 2, "disagree": 0, "too_close_to_tell": 1}, "on_each_pair's_order": {"agree": 3, "disagree": 0}}, "HISS against HSE06": {"on_each_member's_sign": {"agree": 2, "disagree": 0, "too_close_to_tell": 1}, "on_each_pair's_order": {"agree": 3, "disagree": 0}, "mean_difference": 0.03, "mean_absolute_difference_as_percent_of_the_mean_size": 5.0, "mean_absolute_difference_in_changes_between_members_as_percent_of_their_mean_size": 3.4}, "r²SCAN against HSE06": {"on_each_member's_sign": {"agree": 2, "disagree": 0, "too_close_to_tell": 1}, "on_each_pair's_order": {"agree": 3, "disagree": 0}, "mean_difference": 0.02, "mean_absolute_difference_as_percent_of_the_mean_size": 6.6, "mean_absolute_difference_in_changes_between_members_as_percent_of_their_mean_size": 4.6}, "r²SCAN+rVV10 against HSE06": {"on_each_member's_sign": {"agree": 2, "disagree": 0, "too_close_to_tell": 1}, "on_each_pair's_order": {"agree": 3, "disagree": 0}, "mean_difference": 0.0433, "mean_absolute_difference_as_percent_of_the_mean_size": 7.2, "mean_absolute_difference_in_changes_between_members_as_percent_of_their_mean_size": 4.6}, "RPBE against HSE06": {"on_each_member's_sign": {"agree": 3, "disagree": 0}, "on_each_pair's_order": {"agree": 3, "disagree": 0}, "mean_difference": -0.0933, "mean_absolute_difference_as_percent_of_the_mean_size": 15.5, "mean_absolute_difference_in_changes_between_members_as_percent_of_their_mean_size": 5.7}}}, {"quantity": "the top's height over the separated reactants, with the site neutral, any molecule in the gas and any carrier at the band edge of Si, in eV", "methods_and_checks": [{"for": ["Cl", "F"], "about": "Plane-wave PAW DFT, with waves that fade out about a cutoff of 510 eV and end at 561, the one k-point (¼, ¼, ¼) and 0.01 eV of Gaussian smearing. A learned potential proposed each route, and r²SCAN and HSE06 each relaxed its ends and its elastic band, unless a member's note says otherwise. The other hybrids are single points on HSE06's path, and the other functionals on r²SCAN's. Each member has its own lowest route, so the partner atoms can differ, as well as what the series changes. A route has a start and an end. Each is this route's own local minimum, with the reactants or the products side by side, and their lowest form can lie well under it. A site alone was relaxed once from the clean stack's structure, with no search for lower forms. Against 10 measured activation energies of H₂'s reaction with dangling bonds and of the H's loss, with zero-point terms, HSE06 was 0.35 eV off on average (16% of their size). That missed our marks, but beat predicting no change between like cases. The others' mean misses were: HISS 0.36 eV (17%), r²SCAN 0.39 eV (18%). At the Si and Ge of a channel, its barriers counted from H₂ in the gas were on average 0.33 eV too low (21%), and its energies to free an H atom 0.48 eV too high (18%). Some of the measured barriers count from H₂ dissolved in the oxide, which could move that first error by 0.1 eV (6%) either way. Those are all in Si, SiGe, SiC or SiO₂, and no other material's, passivant's or step's energy was checked."}, {"for": ["H"], "about": "Plane-wave PAW DFT, with waves that fade out about a cutoff of 510 eV and end at 561, the one k-point (¼, ¼, ¼) and 0.01 eV of Gaussian smearing. A learned potential proposed each route, and r²SCAN and HSE06 each relaxed its ends and its elastic band, unless a member's note says otherwise. The other hybrids are single points on HSE06's path, and the other functionals on r²SCAN's. Each member has its own lowest route, so the partner atoms can differ, as well as what the series changes. A route has a start and an end. Each is this route's own local minimum, with the reactants or the products side by side, and their lowest form can lie well under it. Against 10 measured activation energies of H₂'s reaction with dangling bonds and of the H's loss, with zero-point terms, HSE06 was 0.35 eV off on average (16% of their size). That missed our marks, but beat predicting no change between like cases. The others' mean misses were: HISS 0.36 eV (17%), r²SCAN 0.39 eV (18%). At the Si and Ge of a channel, its barriers counted from H₂ in the gas were on average 0.33 eV too low (21%), and its energies to free an H atom 0.48 eV too high (18%). Some of the measured barriers count from H₂ dissolved in the oxide, which could move that first error by 0.1 eV (6%) either way. Those are all in Si, SiGe, SiC or SiO₂, and no other material's, passivant's or step's energy was checked."}], "members": [{"member": "Cl", "note": "In HSE06 the path from the end has to climb at least 0.52 eV out of a well past the top, which is more than its barrier. So no rate is given that way. In HSE06 the path passes a well of at least 0.52 eV, so it is more than one step, and only one of its tops was climbed. In r²SCAN the path from the end has to climb at least 0.51 eV out of a well past the top, which is more than its barrier. So no rate is given that way. In r²SCAN the path passes a well of at least 0.51 eV, so it is more than one step, and only one of its tops was climbed. The two paths differ in whether Hf145–O210 changes, so some of the functionals' spread may come from that.", "HSE06": 1.0, "HISS": 0.93, "r²SCAN": 0.77, "r²SCAN+rVV10": 0.55, "RPBE": 1.48}, {"member": "F", "note": "In HSE06 and r²SCAN the program warned that an end may lie above its minimum, which would make the barrier from it too low.", "HSE06": 0.67, "HISS": 0.66, "r²SCAN": 0.44, "r²SCAN+rVV10": 0.22, "RPBE": 1.04}, {"member": "H", "note": "In HSE06 the program warned that an end may lie above its minimum, which would make the barrier from it too low.", "HSE06": 1.39, "HISS": 1.47, "r²SCAN": 1.15, "r²SCAN+rVV10": 0.93, "RPBE": 1.72}], "agreement": {"margin": 0.05, "all methods": {"on_each_member's_sign": {"agree": 3, "disagree": 0}, "on_each_pair's_order": {"agree": 3, "disagree": 0}}, "HISS against HSE06": {"on_each_member's_sign": {"agree": 3, "disagree": 0}, "on_each_pair's_order": {"agree": 3, "disagree": 0}, "mean_difference": 0.0, "mean_absolute_difference_as_percent_of_the_mean_size": 5.2, "mean_absolute_difference_in_changes_between_members_as_percent_of_their_mean_size": 20.8}, "r²SCAN against HSE06": {"on_each_member's_sign": {"agree": 3, "disagree": 0}, "on_each_pair's_order": {"agree": 3, "disagree": 0}, "mean_difference": -0.233, "mean_absolute_difference_as_percent_of_the_mean_size": 22.9, "mean_absolute_difference_in_changes_between_members_as_percent_of_their_mean_size": 1.4}, "r²SCAN+rVV10 against HSE06": {"on_each_member's_sign": {"agree": 3, "disagree": 0}, "on_each_pair's_order": {"agree": 3, "disagree": 0}, "mean_difference": -0.453, "mean_absolute_difference_as_percent_of_the_mean_size": 44.4, "mean_absolute_difference_in_changes_between_members_as_percent_of_their_mean_size": 1.4}, "RPBE against HSE06": {"on_each_member's_sign": {"agree": 3, "disagree": 0}, "on_each_pair's_order": {"agree": 3, "disagree": 0}, "mean_difference": 0.393, "mean_absolute_difference_as_percent_of_the_mean_size": 38.6, "mean_absolute_difference_in_changes_between_members_as_percent_of_their_mean_size": 20.8}}}]}